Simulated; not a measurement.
{"formula": "Ag2SnGeS4", "space_group": "Pmn2_1", "property": "point defect", "of": {"defect": "Ge vacancy"}, "method": {"name": "HSE06 supercell at one k-point, with the atoms held where r²SCAN left them after a search in PBEsol, and corrected for its size", "program": "VASP 6.6.1, with our DFT code for the band gap and the permittivities, our DFT code for the step to the valence-band top, and pydefect 0.10.1 for the correction", "known_error": "This sort of defect wasn't checked systematically, but donors' levels deeper than 0.1 eV were 0.3 eV from measured ones on average, and anion vacancies' 0.5 eV. Any check of this hybrid's levels against measurement, here or in the notes, used r²SCAN's step from the supercell's highest filled level to the valence-band top. None was repeated with the hybrid's own step, which is used here. That step is calculated in our DFT code, and is taken to be the same in VASP."}, "notes": ["Charges from +2 to −4 were calculated, in a supercell of 64 atoms whose images lie 12.5 Å apart. There, at one mean-value k-point, away from Γ, VASP relaxed 49 defect structures with PBEsol, and then, with r²SCAN, the best at each charge that the defect held. A relaxation stops, often at its first step in the second functional, once it is predicted to gain under 4 meV more in the first or 8 meV in the second, and that gain is counted. One that runs out of steps may have up to 50 meV left. The size correction (after Kumagai and Oba) uses a static permittivity of 10 to 25 by axis.", "At a charge of −2 or above, the vacancy's holes can bond the anions around it in many ways. So further starting structures brought those anions together, or moved one towards the empty site. The most promising new structures, if any, were also relaxed in r²SCAN, and count where it finds them clearly lower. A still lower one isn't ruled out.", "Only the nearest neighbours are listed, so longer bonds may be left out.", "The remaining notes are on the crystal's structure and ground state.", "r²SCAN puts Cu's and Ag's filled d levels too high, so such a compound's gap is typically 0.6 to 1.1 eV too narrow, and can close."], "values": {"host_band_gap_eV": 2.19, "stable_charges": [2, 0, -2, -4], "transition_levels": [{"charges": "+2/0", "above_valence_band_eV": 0.64, "below_conduction_band_eV": 1.55}, {"charges": "0/-2", "above_valence_band_eV": 0.92, "below_conduction_band_eV": 1.27}, {"charges": "-2/-4", "above_valence_band_eV": 1.62, "below_conduction_band_eV": 0.57}]}, "structure": {"cell": {"a": 9.177, "b": 6.549, "c": 6.229}, "sites": [["Ag", "4b", 0.2464, 0.2007, 0], ["Sn", "2a", 0, 0.7357, 0.0324], ["Ge", "2a", 0, 0.3385, 0.4964], ["S", "2a", 0, 0.347, 0.1324], ["S", "2a", 0, 0.663, 0.6123], ["S", "4b", 0.2037, 0.1863, 0.5945]], "relaxed_in": "r²SCAN", "starting_structure": "a calculated one from the Alexandria database"}, "ground_state": {"method": "r²SCAN", "program": "our DFT code", "energy_above_hull_meV_per_atom": 11, "magnetic_order": "none"}, "notes_on_the_results": {"notes": ["VASP then ran HSE06 on seven of the defect's structures and on the perfect cell, with the atoms held. Those are the states that were stable in r²SCAN or might become so, and the hybrid hasn't tested any other charge. The valence-band top is the perfect cell's highest level, moved by HSE06's own step from its k-point to the true top, and the gap of 2.2 eV is HSE06's by our DFT code. These values leave out spin–orbit coupling, which narrows the ground state's gap by 0.02 eV. The step from the perfect cell's highest filled level to the valence-band top is 0.41 eV, by two HSE06 runs in our DFT code on r²SCAN's structures: the perfect supercell at its one k-point, and the crystal's own cell on a k-mesh. Having only one k-point shifts that level, usually downwards through the exact exchange, and counting the step from it cancels that error.", "A hybrid can put a charge's structures and spins in another order than r²SCAN does, and tends to favour bonds between anions. So any other one that r²SCAN had relaxed was to be repeated too, if by r²SCAN's differences of energy it would come within 0.2 eV of being stable in HSE06, or within 0.8 eV where it has more such bonds than r²SCAN's choice. That added six runs, at a charge of +2, +1, 0 and −2, but none of them changes the stable states.", "As the Fermi level rises through the gap, the defect's charge goes from +2 to 0, then −2, then −4. (+2/0) lies 0.64 eV above the valence-band top and 1.55 eV below the conduction-band bottom. It takes more than one electron at once (negative U), and there the charge +1 lies 0.18 eV higher. (0/−2) lies 0.92 eV above the valence-band top and 1.27 eV below the conduction-band bottom. It takes more than one electron at once (negative U), and there the charge −1 lies 0.34 eV higher. (−2/−4) lies 1.62 eV above the valence-band top and 0.57 eV below the conduction-band bottom. It takes more than one electron at once (negative U), and there the charge −3 lies 0.40 eV higher.", "At a charge of −4, its 4 nearest S (at first 2.21 to 2.27 Å away) move about 0.05 Å inwards. At a charge of −2, its 4 nearest S (at first 2.21 to 2.27 Å away) move by up to 0.4 Å outwards and 0.2 Å inwards. At a charge of 0, one S atom nearby moves 2.1 Å, into the empty site, and then has 2 S at 2.07 Å. At a charge of +2, one S atom nearby moves 1.8 Å towards the site, and then has 2 S at 2.03 to 2.09 Å, while one other S atom moves 1.4 Å towards the site, and 4 atoms have between them formed 3 S–S bonds of 2.03 to 2.09 Å."]}, "run_times": {"this_property": ["Our DFT code, r²SCAN single point (16 atoms, 24 k-points): 12 s on 4 vCPUs (AMD EPYC).", "Our DFT code, HSE06 single point with band energies (16 atoms, 24 k-points, bands at 9 k-points): 3.4 min on 16 vCPUs (AMD EPYC).", "Our DFT code, r²SCAN single point with band energies (16 atoms, 64 k-points, bands at 4 k-points): 21 s on 4 vCPUs (Intel Xeon).", "Our DFT code, r²SCAN DFPT Γ-point phonons, permittivity and Born charges with their ground state (16 atoms, 36 k-points, 567-point k-mesh for the density and further k-points of its own for the field's response): 5.6 min on 16 vCPUs (AMD EPYC).", "pydefect, finite-size charge corrections, 55 runs: 2 to 4 s each on 4 vCPUs (AMD EPYC), summing to 2.1 min.", "Our DFT code, HSE06 single point of the perfect supercell for the step to the valence-band top (64 atoms, 1 k-point): 39 s on 16 vCPUs (Intel Xeon).", "Our DFT code, HSE06 single point with band edges for the step to the valence-band top (16 atoms, 48 k-points): 47 s on 16 vCPUs (Intel Xeon).", "Its runs, timed or not, include those on the perfect crystal, and the semilocal search for the defect's structures."]}}